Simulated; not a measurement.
{"formula": "Gd2O2S", "space_group": "P-3m1", "property": "magnetocrystalline anisotropy and orbital moments", "method": {"name": "r²SCAN with spin–orbit coupling, in the projected form, by second variation, and then self-consistently", "program": "dft", "known_error": "On insulators of Gd and Eu in our tests, the results that passed our checks missed the measured anisotropy by up to 0.4 meV for each such atom. r²SCAN has no unique form for spins that can tilt. On 60 random magnets with small cells, in the DFT code but with older PAW data and coarser k-meshes, the spin–orbit part in its multicollinear form, which we trust less, differed from the projected form's by a median of 21%, and had the other sign for 6."}, "notes": ["A half-filled f shell has next to no orbital moment, so its own anisotropy is small. In our tests on gadolinium and on compounds of it and of europium, the results that passed our checks missed the measured anisotropy by up to 0.4 meV for each such atom in insulators, in r²SCAN, and by up to 1.8 in metals, in PBEsol.", "The anisotropy is for 0 K, and includes the dipolar energy. We haven't tested the orbital moments against measurements.", "The remaining notes are on the crystal's structure and ground state.", "The gap in r²SCAN is typically 20 to 30% too narrow, by our tests.", "r²SCAN can choose the wrong magnetic order, or give one to a crystal that really has none."], "structure": {"cell": {"a": 3.854, "c": 6.67}, "sites": [["Gd", "2d", "1/3", "2/3", 0.2816], ["O", "2d", "1/3", "2/3", 0.6288], ["S", "1a", 0, 0, 0]], "relaxed_in": "r²SCAN", "starting_structure": "a measured one from the Crystallography Open Database"}, "values": {"anisotropy_constant_MJ_per_m3": 0.018, "anisotropy_energy_meV_per_magnetic_atom": 0.0047, "hard_axis": "[2 4 −1]", "direction_is_clear_of_the_known_error": false, "orbital_moments_μB": {"spins along a": {"Gd": 0.015}, "spins along [122]": {"Gd": 0.015}}}, "ground_state": {"method": "r²SCAN", "program": "dft", "energy_above_hull_meV_per_atom": 0, "magnetic_order": "antiferromagnetic"}, "notes_on_the_results": {"notes": ["In the calculated order, spins are opposed in 2/3 of the Gd–Gd pairs at 3.67 Å and in 2/3 at 3.85 Å. The real crystal's pattern can be another.", "Spin–orbit coupling is added to the collinear state by second variation, and then self-consistently. In r²SCAN the spin moments within atomic spheres are Gd ±6.86 μB. Without spin–orbit coupling, and on a rough k-mesh, the gap is about 3.2 eV. With the coupling, the narrowest in the self-consistent runs is 3.17 eV.", "The easiest direction comes out as a. Spins along [122] cost 0.0047 meV per magnetic atom more, and along [2 4 −1], the hardest, 0.2334. The barrier between the first two is K = 0.018 MJ/m³. K is less than semilocal functionals can miss by for half-filled f shells, so which direction is easier isn't settled. The order has less symmetry than the crystal, and this is for the domain whose spins are reversed by the shortest step along [110] and kept by that along a.", "In meV per magnetic atom, the energy along [122] less that along a is made of −0.0010 from spin–orbit coupling in second variation, +0.0000 from making it self-consistent and +0.0057 from the dipolar fields between the atoms (without a sample's shape). Half the change in each element's spin–orbit energy is Gd −0.0074, O +0.0010, S −0.0001. That splits what two elements cause together equally between them, and would add up to the first part if second order were exact. Here the shares add up to −0.0066, which is far from it, so they are at best a rough guide to which element causes the anisotropy.", "Orbital moments are means over a site's atoms, projected on orthogonalised (Löwdin) atomic orbitals, in second variation, and positive where parallel to the atom's spin.", "The dipolar part is summed over the spin density of the run without spin–orbit coupling. It leaves out each atom's field on itself, taking an atom to be all the points that lie nearest to it. With touching spheres as the atoms, it would be +0.0048 meV per magnetic atom, in place of +0.0057.", "In its projected form, r²SCAN sees the spin density only along the direction that is being tested, so a tilt of the spins away from that direction has no exchange field.", "The finest k-mesh has 384 points, with a smearing of 0.05 eV. The directions are compared by their free energies at that smearing. The PAW data and the cutoff, of 594 eV, are the defaults of the DFT code."]}, "run_times": {"this_property": ["r²SCAN single point (10 atoms, 48 k-points, spin-polarised): 12 s on 8 vCPUs (Intel Xeon).", "NumPy and SciPy, dipolar sum over the spin density: 7 s on 8 vCPUs (Intel Xeon).", "r²SCAN single point with force-theorem magnetic anisotropy, continued from the converged state, 2 runs (10 atoms, 48 k-points, spin-polarised): 31 s and 89 s (384-point k-mesh for the non-self-consistent bands) on 8 vCPUs (Intel Xeon).", "r²SCAN+SOC single point, 4 runs (10 atoms, 384 k-points, non-collinear): 2.7 to 2.9 min each on 8 vCPUs (Intel Xeon), summing to 11 min.", "Together these used 1.8 vCPU-hours."]}}